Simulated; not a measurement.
{"formula": "MgFeTi(PO4)3", "space_group": "R3c", "property": "magnetic ground state among collinear orders", "method": {"name": "r²SCAN+U (U = 2.5 eV on Fe and 1.4 eV on Ti)", "program": "dft", "known_error": "On oxides and halides with a U in our tests, it told rightly whether a magnet has a net moment or is an antiferromagnet in 158 of 184, missed measured ordered moments by 0.3 μB on average, and gave an order to 10 of 11 that really have none. Its competing phases and elements may have used one too. Put on one zero, their energies agreed within 0.13 meV per atom in nine of ten, but about one magnetic run in fifty ended in another state."}, "notes": ["The moments are spins alone, and a site's is that within a sphere whose radius is about 0.4 of its atom's shortest bond.", "A label such as O3 counts that element's sites, in the structure's order.", "In our tests on oxides, the gap in r²SCAN with a U missed measured ones by 0.5 eV on average, and was about as often too wide as too narrow."], "caution": "Some of these results are doubtful; see the notes after them.", "structure": {"cell": {"a": 8.553, "c": 20.486}, "sites": [["Mg", "6a", 0, 0, 0.0004], ["Fe", "6a", 0, 0, 0.1425], ["Ti", "6a", 0, 0, 0.3541], ["P", "18b", 0.0383, 0.3702, 0.4139], ["O", "18b", 0.0032, 0.1913, 0.8085], ["O", "18b", 0.0175, 0.1809, 0.4237], ["O", "18b", 0.1447, 0.463, 0.3535], ["O", "18b", 0.166, 0.4824, 0.7397]], "relaxed_in": "r²SCAN+U (U = 2.5 eV on Fe and 1.4 eV on Ti)", "starting_structure": "a calculated one from the Materials Project"}, "values": {"magnetic_order": "antiferromagnetic", "kind_of_order_is_decided_in_this_method": true, "net_moment_μB_per_formula_unit": 0.0, "site_moments_μB": {"Fe": [4.0, -4.0], "O3": [0.08, -0.08], "O4": [0.05, -0.05]}, "list_of_orders": [{"order": "the ground state's order (spins opposed in all of the Fe–Fe pairs at 6.00 Å)", "energy_meV_per_magnetic_atom": -17.1}, {"order": "spins opposed in 2/3 of the Fe–Fe pairs at 6.00 Å", "energy_meV_per_magnetic_atom": -11.4}, {"order": "spins opposed in half of the Fe–Fe pairs at 6.00 Å", "energy_meV_per_magnetic_atom": -8.6}, {"order": "spins opposed in 1/3 of the Fe–Fe pairs at 6.00 Å", "energy_meV_per_magnetic_atom": -5.7}, {"order": "parallel spins", "energy_meV_per_magnetic_atom": 0}]}, "ground_state": {"method": "r²SCAN+U", "program": "dft", "energy_above_hull_meV_per_atom": 3}, "notes_on_the_results": {"notes": ["By their coarse meshes of k-points, the list's energies can be several meV off.", "Spins are opposed in all of the Fe–Fe pairs at 6.00 Å and in none at 8.43 Å. The spins form alternating (101) layers, 3.5 Å apart. With its spins parallel, the net moment is 5.00 μB per formula unit, which counts the spin outside the spheres too.", "This is the lowest state found from six collinear starts. The list's distances and energies, per Fe, are from rougher runs with fewer k-points, on the structure relaxed from parallel spins. With the full k-points, and relaxed only where that promised a gain, this state lies 17.1 meV per Fe below parallel spins. Relaxing this order promised next to no gain, so its structure is the one to which the parallel start relaxed. The list leaves out the state without moments, which lies at +3169."]}}